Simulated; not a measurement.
{"formula": "Y2MgGa3", "space_group": "Fmmm", "property": "relaxed structure and formation energy", "method": {"name": "r²SCAN", "program": "dft", "known_error": "On alloys and other crystals with few anions or none in our tests, it missed measured formation enthalpies by 0.05 eV per atom and volumes by 1.5% on average. Its competing phases and elements may have used any of our builds. Put on one zero, their energies agreed within 0.13 meV per atom in nine of ten, but about one magnetic run in fifty ended in another state."}, "notes": ["A learned potential took the relaxation's first steps, and DFT finished it. No distortion of lower symmetry was looked for, except any that an order of spins or orbitals brings, so the crystal may be unstable against one.", "The hull is built from a list of measured and predicted phases of these elements, in the same method. Most of those were relaxed by a learned potential and then loosely by DFT, which in a few left the potential's cell as it was.", "In our tests the cohesive energies of 22 transition metals missed by 0.4 eV per atom on average, and a compound carries its elements' errors in proportion.", "The states at the Fermi level are averaged over about 0.1 eV.", "A label such as Y1 counts that element's sites, in the structure's order.", "The formation energy is relative to hcp Y (ferromagnetic in r²SCAN, unlike the real metal; the moments lower that metal by about 40 meV per Y atom), hcp Mg and α-Ga.", "Our list of phases has no other structure of this formula, so none was compared."], "values": {"formation_energy_eV_per_atom": -0.594, "energy_above_hull_meV_per_atom": 83, "cohesive_energy_eV_per_atom": 3.67, "band_gap_eV": 0.0, "states_at_fermi_level_per_eV_per_atom": 0.43, "unenhanced_sommerfeld_coefficient_mJ_per_K2_per_mol_of_atoms": 1.01, "density_g_per_cm3": 5.37, "volume_Å3_per_atom": 21.2, "magnetic_order": "none", "dimensions_of_bonding": 3, "is_polar": false, "nearest_neighbours_Å": {"Ga–Ga": 2.55, "Mg–Ga": 2.63, "Y–Ga": 3.11, "Y–Mg": 3.17}, "neighbours": {"Y1": "4 Mg at 3.17 Å, 8 Ga (4 at 3.18 and 4 at 3.19 Å) and 2 Y at 3.62 Å", "Y2": "10 Ga (2 at 3.11, 4 at 3.12 and 4 at 3.20 Å), 2 Mg at 3.19 Å and 2 Y at 3.56 and 3.69 Å", "Mg": "3 Ga (1 at 2.63 and 2 at 2.65 Å) and 6 Y (4 at 3.17 and 2 at 3.19 Å)", "Ga1": "2 Ga at 2.56 Å, 1 Mg at 2.63 Å and 6 Y (2 at 3.11 and 4 at 3.19 Å)", "Ga2": "2 Ga at 2.55 and 2.56 Å, 1 Mg at 2.65 Å and 6 Y (2 at 3.12, 2 at 3.18 and 2 at 3.20 Å)"}, "lowest_mixture_of_other_formulas": [{"formula": "YGa2", "space_group": "P6/mmm", "share_of_atoms": 0.5, "formation_energy_eV_per_atom": -0.773, "structure_is_from": "the Materials Project"}, {"formula": "YMgGa", "space_group": "P-62m", "share_of_atoms": 0.5, "formation_energy_eV_per_atom": -0.58, "structure_is_from": "the Materials Project"}], "energy_above_that_mixture_meV_per_atom": 83}, "structure": {"cell": {"a": 7.249, "b": 9.019, "c": 15.562}, "sites": [["Y", "8f", 0.25, 0.25, 0.25], ["Y", "8g", 0.2456, 0, 0], ["Mg", "8i", 0, 0, 0.3329], ["Ga", "8i", 0, 0, 0.1638], ["Ga", "16m", 0, 0.2462, 0.082]], "relaxed_in": "r²SCAN", "before_relaxation": {"source": "a calculated one from the Alexandria database", "space_group": "Fmmm", "cell": {"a": 7.189, "b": 9.142, "c": 15.677}, "sites": [["Y", "8f", 0.25, 0.25, 0.25], ["Y", "8g", 0.246, 0, 0], ["Mg", "8i", 0, 0, 0.3328], ["Ga", "8i", 0, 0, 0.1639], ["Ga", "16m", 0, 0.2468, 0.082]]}}, "notes_on_the_results": {"notes": ["No lower state came from starting with parallel or opposed spins."]}, "run_times": {"relaxation_and_ground_state": ["The learned potential PET-MAD, first guess at the structure, which DFT may not use (12 atoms): 11 s on 4 vCPUs (AMD EPYC).", "r²SCAN single point, 7 runs (12 atoms): from 9 s (128 k-points, light settings) to 27 s (128 k-points, spin-polarised, light settings) on 4 vCPUs (AMD EPYC), summing to 2.3 min.", "r²SCAN single point, 5 runs: from 11 s (12 atoms, 384 k-points) to 19 s (24 atoms, 72 k-points, spin-polarised, light settings) on 16 vCPUs (AMD EPYC), summing to 71 s.", "r²SCAN relaxation (12 atoms, 189 k-points, 6 steps): 12 s on 16 vCPUs (AMD EPYC).", "r²SCAN single point with band energies (12 atoms, 189 k-points, bands at 193 k-points): 15 s on 16 vCPUs (AMD EPYC).", "Together these used 36 vCPU-minutes."]}}